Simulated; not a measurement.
{"step": "NH2N* → NHN* + H*", "face": "Pt(111)", "about": "Part of a network of reactions for the thermal atomic layer deposition of Pt on itself. The slab was cut from the crystal at rev-vdW-DF2's lattice (a = 3.954 Å), and is 6.8 Å thick, with its lowest 50% of atoms held. In rev-vdW-DF2's tests of this slab with Cl, CO and an adatom, a finer k-mesh than the energies' moved an energy of adsorption by up to 0.02 eV (1.5%), a wider cell (where the site was the same) by 0.03 eV (1.7%), and more held layers by 0.04 eV (2.7%), where the percentages are of those energies' mean size.", "method": "Plane-wave PAW DFT in our DFT code. rev-vdW-DF2 made the structures and vibrations, from starts that learned potentials proposed, and r²SCAN+rVV10, optB88-vdW and RPBE are single points on those structures. optB88-vdW is close kin to rev-vdW-DF2, so their agreement shows little, and RPBE has no dispersion, so it binds large fragments too weakly. A star marks what is adsorbed. Each fragment is alone in its cell on a clean face, where a film that grows is crowded and rough. Energies are electronic, with no zero-point energy unless they say so. The slab is Pt76, with its lowest 38 atoms held, in a cell of 1.29 nm² by 25 Å, with a dipole correction. Its k-mesh is 2×2 shifted for structures and 3×3 shifted for energies, which are extrapolated from a Gaussian smearing of 0.2 eV. Each energy had a search for lower electronic states. rev-vdW-DF2's also tested for a magnet, and the other methods have spin only where it found one. Wavenumbers are with the slab held still, so by the reduced mass the stretch of a bond to one of its atoms is too low, by up to about half where that atom is much the lighter. Reactants and products are each at their lowest found, and apart, from runs that aren't among those timed here. Atoms count as bonded within 1.22 times the sum of their covalent radii plus 0.1 Å, and hollows of different stacking aren't told apart.", "search": "The learned potential PET-MAD began 18 scans and 40 guesses with the bonds half made, and refined the lowest, which it also tried at 24 other places. Another learned potential climbed from 32 copies of the lowest tops. DFT tried 2 of the lowest paths, and a lower one may exist. Moves between sites and conformers are taken to be faster than the step. One calculator jumped between all these structures, which is the likely cause of any warning on its trajectory's energy.", "known_errors": ["Against 15 barriers of small molecules on Ru, Rh, Ir and NiAl, derived from measurements (three are those of functionals that match molecular beams, one of them RPBE), the mean absolute error was 0.41 eV (46% of the mean size) in rev-vdW-DF2, 0.50 (55%) in r²SCAN+rVV10, 0.35 (39%) in optB88-vdW and 0.16 (18%) in RPBE. On average rev-vdW-DF2 put the 7 from the gas 0.56 eV (77%) too low, the 5 splittings on the surface 0.29 eV (31%) too low and the 3 recombinations 0.28 eV (22%) too high. In rev-vdW-DF2, 29 differences between them of over 0.2 eV (0.87 on average) were 58% off, and 86% had the right sign. So rev-vdW-DF2 missed our pass mark (0.2 eV and 25%, with differences under 50% off and 85% right in sign). RPBE met it. Trends between faces are barely tested. No measured case had a halogen, a precursor or a large ligand, or was on Mo or a silicide.", "A random 162 steps were searched again on PET-MAD alone, about three times as hard and from another seed. In rev-vdW-DF2 its top was over 0.1 eV lower (about 14% of a typical barrier) in 24, and that much higher in 11. Only 10 of the lower ones were converged saddles that lead to the products, and those were at most 0.5 eV lower.", "As a test of the program alone, VASP made r²SCAN+rVV10 single points on the same structures for 1099 steps of smaller fragments without spin. Its barriers differed from our DFT code's by a mean 0.004 eV (0.6% of their mean size), and by at most 0.03."], "outcome": "The top is a saddle that was converged on DFT's forces, with a negative curvature along its mode. DFT relaxations from its two sides gave the structures before and after it. Those could stop at 0.05 eV/Å, so either may be a shelf and no true minimum.", "top_above_the_reactants_eV": {"rev-vdW-DF2": 0.89, "r²SCAN+rVV10": 1.02, "optB88-vdW": 0.85, "RPBE": 0.72, "range": "0.30 eV, 34% of their mean size (0.17 eV without RPBE)"}, "reaction_energy_eV": {"rev-vdW-DF2": 0.05, "r²SCAN+rVV10": 0.0, "optB88-vdW": 0.08, "RPBE": 0.03, "range": "0.08 eV, of values near zero (0.08 eV without RPBE)", "signs": "too near zero to tell"}, "rates": {"about": "By transition-state theory, at kT/h over the highest in free energy of the top and the two sides, with no tunnelling, diffusion or count of equivalent paths. Where two fragments meet, a constant is per site, and is to be multiplied by both coverages. The adsorbate's atoms vibrate harmonically on a rigid slab, with imaginary modes and those under 50 cm⁻¹ raised to that, which understates the entropy of what is loosely bound.", "°C": [200, 300, 400], "forward": {"rev-vdW-DF2_zero_point_change_to_the_top_eV": -0.2, "rev-vdW-DF2_prefactor_over_the_top_at_300_°C_per_s": "1.3e+13", "log10_rate_constant_per_s": {"rev-vdW-DF2": [5.7, 7.1, 8.0], "r²SCAN+rVV10": [4.3, 5.9, 7.0], "optB88-vdW": [6.2, 7.4, 8.3], "RPBE": [7.6, 8.6, 9.3], "range": [3.3, 2.7, 2.3], "range_without_RPBE": [1.9, 1.5, 1.3]}}, "backward": {"rev-vdW-DF2_zero_point_change_to_the_top_eV": -0.04, "rev-vdW-DF2_prefactor_over_the_top_at_300_°C_per_s": "2.4e+13", "log10_rate_constant_per_s": {"rev-vdW-DF2": [4.7, 6.3, 7.4], "r²SCAN+rVV10": [2.9, 4.8, 6.1], "optB88-vdW": [5.5, 6.9, 7.9], "RPBE": [6.5, 7.7, 8.6], "range": [3.6, 2.9, 2.5], "range_without_RPBE": [2.6, 2.1, 1.8]}}}, "in_rev-vdW-DF2": {"apart": {"NH2N*": "N to 3 Pt", "H*": "H to 3 Pt", "NHN*": "N to 1 Pt (×2)"}, "along_the_path": {"before": {"eV_against_the_top_on_the_structures_mesh": -0.29, "parting_N2–H3_Å": 1.05, "bonded": "N to 1 Pt"}, "top": {"eV_against_the_top_on_the_structures_mesh": 0.0, "parting_N2–H3_Å": 1.51, "bonded": "N to 1 Pt; H to 1 Pt"}, "after": {"eV_against_the_top_on_the_structures_mesh": -0.74, "parting_N2–H3_Å": 2.92, "bonded": "N to 1 Pt (×2); H to 1 Pt"}}, "at_the_top": {"bonds_to_the_slab_Å": {"N1–Pt(s)": [1.96], "H3–Pt(s)": [1.67]}, "own_bonds_Å": {"N1–N2": 1.22, "N2–H4": 1.04}, "bader_charge_e": 0.07, "bader_charges_e": {"N1": -0.17, "N2": -0.37, "H3": 0.2, "H4": 0.41}, "work_function_eV": {"clean": 5.95, "with_it": 5.19}, "d_band_centre_of_the_bonded_atoms_when_clean_eV": -2.18, "largest_move_of_a_slab_atom_Å": 0.18, "wavenumbers_cm-1": "559i 87 185 197 423 577 611 637 1162 1218 1577 3175", "structure_Å": "N1 0.00 0.00 2.12; N2 -1.00 0.45 2.66; H3 -2.07 0.91 1.70; H4 -1.00 0.44 3.70; Pt(s) 0.14 -0.05 0.17; Pt(s) -2.48 1.07 0.09"}}, "run_times": ["a search for a fragment's poses with the learned potential PET-MAD (80 atoms): 256 s on 16 vCPUs (Intel Xeon).", "a search for a step's saddles with the learned potential PET-MAD (80 atoms): 451 s on 16 vCPUs (Intel Xeon).", "rev-vdW-DF2 search for a saddle and its ends in our DFT code, with the learned potential PET-MAD choosing the steps (80 atoms): 891 s on 16 vCPUs (AMD EPYC).", "rev-vdW-DF2 relaxation of a slab in our DFT code (76 atoms): 85 s on 16 vCPUs (Intel Xeon).", "rev-vdW-DF2 single point on a slab in our DFT code, with a search for lower electronic states, 3 runs (76 to 80 atoms): 26 to 813 s each on 16 vCPUs (AMD EPYC, Intel Xeon).", "r²SCAN+rVV10 single point on a slab in our DFT code, with a search for lower electronic states, 2 runs (76 to 80 atoms): 201 to 461 s each on 16 vCPUs (AMD EPYC, Intel Xeon).", "optB88-vdW single point on a slab in our DFT code, with a search for lower electronic states, 2 runs (76 to 80 atoms): 106 to 283 s each on 16 vCPUs (AMD EPYC, Intel Xeon).", "RPBE single point on a slab in our DFT code, with a search for lower electronic states, 2 runs (76 to 80 atoms): 71 to 88 s each on 16 vCPUs (AMD EPYC, Intel Xeon).", "searches for saddles and their ends with a learned potential, and not DFT (80 atoms): 25 s on one shared H100.", "rev-vdW-DF2 force constants of an adsorbate by finite differences in our DFT code (80 atoms): 568 s on 16 vCPUs (AMD EPYC)."]}